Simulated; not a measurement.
{"formula": "Cu4Se3", "space_group": "Fd-3m", "property": "plasma frequency and Fermi velocity", "method": {"name": "r²SCAN", "program": "The DFT code and BoltzTraP2 26.3.1", "known_error": "In our tests on 28 metals, its plasma frequencies missed the measured ones by 13% in the median and were mostly too high, most of all in the magnets Fe and FeSn, at 1.7 and 2.6 times the measured."}, "notes": ["BoltzTraP2 interpolated the bands from 84 irreducible k-points. The sums over the Fermi surface are at 300 K, without spin–orbit coupling. The plasma frequency is Drude's, unscreened. All electrons are taken to have one mean free path λ, which isn't calculated. Correlations that make electrons heavier are left out."], "structure": {"origin_choice": 2, "cell": {"a": 10.167}, "sites": [["Cu", "32e", 0.2584, 0.2584, 0.2584], ["Se", "8a", 0.125, 0.125, 0.125], ["Se", "16d", 0.5, 0.5, 0.5]], "relaxed_in": "r²SCAN", "starting_structure": "a calculated one from the Alexandria database"}, "values": {"plasma_frequency_eV": 2.03, "rms_fermi_velocity_1e5_m_per_s": 3.74, "resistivity_times_mean_free_path_1e-16_ohm_m2": 47.4}, "ground_state": {"method": "r²SCAN", "program": "dft", "energy_above_hull_meV_per_atom": 84, "magnetic_order": "none"}, "notes_on_the_results": {"notes": ["On their own k-mesh, these sums have 0.21 states per eV and atom at the Fermi level."]}, "run_times": {"this_property": ["r²SCAN single point with band energies, 2 runs (14 atoms, 6×6×6 k-mesh): 15 s (bands at 20 k-points) and 18 s (bands at 35 k-points) on 4 vCPUs (AMD EPYC).", "r²SCAN single point with band energies, 3 runs (14 atoms, 6×6×6 k-mesh): from 16 s (bands at 84 k-points) to 48 s (bands at 320 k-points) on 16 vCPUs (Intel Xeon), summing to 1.8 min.", "BoltzTraP2, band interpolation and Boltzmann transport, 3 runs (14 atoms): from 3 s (6 bands, 20 irreducible k-points) to 4 s (7 bands, 84 irreducible k-points) on 4 vCPUs (AMD EPYC), summing to 10 s.", "Together these used 32 vCPU-minutes."]}}